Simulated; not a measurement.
{"formula": "Nb3InC", "space_group": "Cmcm", "property": "relaxed structure and formation energy", "method": {"name": "r²SCAN", "program": "dft", "known_error": "On alloys and other crystals with few anions or none in our tests, it missed measured formation enthalpies by 0.05 eV per atom and volumes by 1.5% on average. Its competing phases and elements may have used any of our builds. Put on one zero, their energies agreed within 0.13 meV per atom in nine of ten, but about one magnetic run in fifty ended in another state."}, "notes": ["A learned potential took the relaxation's first steps, and DFT finished it. No distortion of lower symmetry was looked for, except any that an order of spins or orbitals brings, so the crystal may be unstable against one.", "The hull is built from a list of measured and predicted phases of these elements, in the same method. Most of those were relaxed by a learned potential and then loosely by DFT, which in a few left the potential's cell as it was.", "In our tests the cohesive energies of 22 transition metals missed by 0.4 eV per atom on average, and a compound carries its elements' errors in proportion.", "The states at the Fermi level are averaged over about 0.1 eV.", "A label such as Nb1 counts that element's sites, in the structure's order.", "Our list of phases has no other structure of this formula, so none was compared."], "values": {"formation_energy_eV_per_atom": -0.364, "energy_above_hull_meV_per_atom": 57, "cohesive_energy_eV_per_atom": 6.23, "band_gap_eV": 0.0, "states_at_fermi_level_per_eV_per_atom": 0.52, "unenhanced_sommerfeld_coefficient_mJ_per_K2_per_mol_of_atoms": 1.22, "density_g_per_cm3": 8.23, "volume_Å3_per_atom": 16.37, "magnetic_order": "none", "dimensions_of_bonding": 3, "is_polar": false, "nearest_neighbours_Å": {"Nb–C": 2.15, "Nb–In": 2.89}, "neighbours": {"Nb1": "2 C at 2.24 Å (162° apart), 3 In (2 at 2.95 and 1 at 3.28 Å) and 10 Nb (4 at 3.06, 4 at 3.15 and 2 at 3.21 Å)", "Nb2": "2 C at 2.15 Å (97° apart), 9 Nb at 2.86 to 3.42 Å and 3 In (1 at 2.89 and 2 at 2.93 Å)", "In": "9 Nb at 2.89 to 3.28 Å and 2 In at 3.21 Å", "C": "6 Nb (4 at 2.15 and 2 at 2.24 Å) [CNb₆ octahedron, angles 83 to 97°]"}, "lowest_mixture_of_other_formulas": [{"formula": "Nb2InC", "space_group": "P6_3/mmc", "share_of_atoms": 0.533, "formation_energy_eV_per_atom": -0.525, "structure_is_from": "the Materials Project"}, {"formula": "Nb3In", "space_group": "P4/mmm", "share_of_atoms": 0.267, "formation_energy_eV_per_atom": -0.085, "structure_is_from": "Alexandria"}, {"formula": "Nb2C", "space_group": "Pnma", "share_of_atoms": 0.2, "formation_energy_eV_per_atom": -0.591, "structure_is_from": "the Materials Project"}], "energy_above_that_mixture_meV_per_atom": 57}, "structure": {"cell": {"a": 3.215, "b": 11.51, "c": 8.847}, "sites": [["Nb", "4c", 0, 0.031, 0.25], ["Nb", "8f", 0, 0.3784, 0.0331], ["In", "4c", 0, 0.746, 0.25], ["C", "4a", 0, 0, 0]], "relaxed_in": "r²SCAN", "before_relaxation": {"source": "a calculated one from the Alexandria database", "space_group": "Cmcm", "cell": {"a": 3.239, "b": 11.618, "c": 8.856}, "sites": [["Nb", "4c", 0, 0.0306, 0.25], ["Nb", "8f", 0, 0.3791, 0.0359], ["In", "4c", 0, 0.7444, 0.25], ["C", "4a", 0, 0, 0]]}}, "notes_on_the_results": {"notes": ["The formation energy is relative to bcc Nb, tetragonal In and graphite.", "No lower state came from starting with parallel spins."]}, "run_times": {"relaxation_and_ground_state": ["The learned potential PET-MAD, first guess at the structure, which DFT may not use (10 atoms): 10 s on 4 vCPUs (AMD EPYC).", "r²SCAN single point, 5 runs (10 atoms): from 10 s (180 k-points, light settings) to 20 s (600 k-points) on 4 vCPUs (AMD EPYC), summing to 74 s.", "r²SCAN relaxation (10 atoms, 288 k-points, 9 steps): 13 s on 16 vCPUs (AMD EPYC).", "r²SCAN single point with band energies (10 atoms, 288 k-points, bands at 238 k-points): 11 s on 16 vCPUs (AMD EPYC).", "Together these used 12 vCPU-minutes."]}}